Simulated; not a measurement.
{"formula": "BeAl2SiN4", "space_group": "I-42m", "property": "doping limits", "method": {"name": "r²SCAN supercells of the charged native defects, at one k-point, corrected for their size, and set against HSE06's band edges", "program": "VASP 6.6.1, with our DFT code for the band edges and the permittivity, and pydefect 0.10.1 for the correction", "known_error": "Where two crystals' limits differed by 0.75 eV or more, the one with the lower value had reached the higher measured carrier density in 26 of 26 p-type pairs, mostly against three oxides, and 36 of 47 n-type ones, and in wide gaps the limits can be too hopeful by 0.7 eV or more."}, "notes": ["The limits are from vacancies of Be, Al, Si and N; the vacancy of a whole SiN₄ ion; interstitial Be, Al, Si and N; the antisites N on Be, N on Al, N on Si, Be on N, Al on N, Al on Be, Si on N, Si on Be, Si on Al, Be on Al, Be on Si and Al on Si. Net charges are in brackets, with any spin. With its electrons paired, each is taken at its usual charges, or, if it has none, at growing charges of both signs, up to one that is too great for it, and beyond 4 only as far as its ions' full charges lead. Unpaired electrons are tried where one of those states has a level for them. A listed state needn't be the defect's stable one anywhere in the gap, and at a high charge may include carriers that the host traps beside it. No molecular ion was calculated as an interstitial. The supercell has 96 atoms, and its images lie 9.9 Å apart. There, at one mean-value k-point, away from Γ, VASP relaxed 146 defect structures with PBEsol, and then, with r²SCAN, each defect's best at each charge that it held. A relaxation stops, often at its first step in the second functional, once it is predicted to gain under 4 meV more in the first or 8 meV in the second, and that gain is counted. One that runs out of steps may have up to 50 meV left. The size correction (after Kumagai and Oba) uses a static permittivity of 8.1 to 8.8 by axis.", "A limit is the Fermi level at which the first of these native defects costs nothing, and says nothing of whether a dopant dissolves or is shallow.", "The remaining notes are on the crystal's structure and ground state.", "The gap in r²SCAN is typically 20 to 30% too narrow, by our tests."], "structure": {"cell": {"a": 4.22, "c": 8.446}, "sites": [["Be", "2a", 0, 0, 0], ["Al", "4d", 0, 0.5, 0.25], ["Si", "2b", 0, 0, 0.5], ["N", "8i", 0.2435, 0.2435, 0.3831]], "relaxed_in": "r²SCAN", "starting_structure": "a calculated one from the Alexandria database"}, "values": {"host_band_gap_eV": 4.69, "p_type_limit_above_valence_band_eV": 2.48, "n_type_limit_below_conduction_band_eV": 0.21, "growth_for_these_limits": "the best for each doping"}, "ground_state": {"method": "r²SCAN", "program": "our DFT code", "energy_above_hull_meV_per_atom": 50, "magnetic_order": "none"}, "notes_on_the_results": {"notes": ["Aligned by the mean electrostatic potential, HSE06's valence-band top lies 0.69 eV below r²SCAN's, and its conduction-band bottom 0.03 eV below r²SCAN's, whose gap is 4.03 eV with the supercell's settings. The chemical potentials are bounded by the crystal's competing phases, calculated in our DFT code with r²SCAN at 0 K, and by N₂ at 1000 K and 1 bar, with free energies from CODATA and the NIST-JANAF tables. Any lower form of its own formula is ignored. These energies put the crystal 50 meV per atom above its competing phases of other formulas, so it is taken as level with them, which narrows the chemical potentials' range or fixes them.", "p-type limit: 2.48 eV, counted from the valence-band top into the gap. With the Fermi level there, Al on Be (+) and Si on Al (+) cost nothing. This is with chemical potentials, counted from the elements at 0 K, of −1.34 eV for Be, −2.23 eV for Al, −2.19 eV for Si and −1.03 eV for N, in equilibrium with N₂ gas at 1000 K and 1 bar, solid AlN from the Materials Project, solid BeSiN₂ from the Materials Project and solid Be₃N₂ from the Materials Project.", "In that growth, with the Fermi level at the valence-band top, the formation energies, in the order in which the donors would pin it, are −2.48 eV for Al on Be (+), −2.48 eV for Si on Al (+), −3.64 eV for Si on Be (2+), −3.24 eV for interstitial Be (2+), −1.41 eV for interstitial Al (3+), −1.24 eV for the N vacancy (3+), −1.09 eV for Be on N (3+), −1.35 eV for interstitial Si (4+), −0.86 eV for Be on N (4+, spin 1/2), −0.42 eV for the N vacancy (2+, spin 1/2), −0.76 eV for Be on N (5+), 0.88 eV for Al on N (4+), 1.50 eV for Si on N (5+), 1.68 eV for Al on N (5+, spin 1/2), 2.38 eV for the SiN₄ vacancy (7+, spin 1/2), 2.99 eV for the SiN₄ vacancy (8+), 3.06 eV for Al on N (6+), 1.88 eV for interstitial Si (3+, spin 1/2), 0.64 eV for the N vacancy (+), 2.64 eV for Si on N (4+, spin 1/2), 1.69 eV for Be on N (2+, spin 1/2), 2.68 eV for Al on N (3+, spin 1/2), 2.77 eV for interstitial N (3+), 2.64 eV for interstitial Al (2+, spin 1/2), 3.97 eV for Si on N (3+), 2.68 eV for interstitial N (2+, spin 1/2), 4.66 eV for N on Be (3+), 6.41 eV for N on Si (3+), 4.36 eV for N on Al (2+), 4.82 eV for N on Si (2+, spin 1/2), 5.03 eV for N on Be (2+, spin 1/2), 5.19 eV for Al on N (2+), 5.46 eV for Si on N (2+, spin 1/2), 3.95 eV for interstitial N (+), 5.28 eV for Be on N (+), 6.00 eV for N on Si (+), 6.05 eV for N on Al (+, spin 1/2), 6.60 eV for N on Be (+), 7.50 eV for Si on N (+) and 8.39 eV for Al on N (+, spin 1/2). Where a defect costs more at a greater charge, by these energies it never takes that charge with the Fermi level in the gap. Al on Be (+) has 4 N at 1.88 Å, where Be had 4 N at 1.82 Å.", "n-type limit: 0.21 eV, counted from the conduction-band bottom into the gap. With the Fermi level there, Be on Al (−) costs nothing. This is with chemical potentials, counted from the elements at 0 K, of −1.11 eV for Be, −1.02 eV for Al, 0.00 eV for Si and −2.24 eV for N, in equilibrium with elemental Si, solid AlN from the Materials Project, solid BeSiN₂ from the Materials Project and solid Si₃N₄ from the Materials Project.", "In that growth, with the Fermi level at the conduction-band bottom, the formation energies, in the order in which the acceptors would pin it, are −0.21 eV for Be on Al (−), −0.17 eV for Al on Si (−), 0.74 eV for the Be vacancy (2−), 0.75 eV for Be on Si (2−), 2.99 eV for the Al vacancy (3−), 5.76 eV for the Si vacancy (4−), 6.01 eV for the Si vacancy (3−, spin 1/2), 4.17 eV for the Al vacancy (2−, spin 1/2), 6.33 eV for the N vacancy (3−), 11.64 eV for N on Be (5−), 4.77 eV for the N vacancy (2−, spin 1/2), 7.26 eV for interstitial N (3−), 7.64 eV for N on Be (3−), 10.26 eV for N on Al (4−), 13.06 eV for N on Si (5−), 11.28 eV for N on Si (4−, spin 1/2), 3.05 eV for the Be vacancy (−, spin 1/2), 9.33 eV for N on Al (3−, spin 1/2), 9.51 eV for Be on N (3−), 13.34 eV for Al on N (4−), 3.37 eV for Be on Si (−, spin 1/2), 10.49 eV for N on Si (3−), 7.31 eV for N on Be (2−, spin 1/2), 3.77 eV for the N vacancy (−), 7.54 eV for interstitial N (2−, spin 1/2), 11.53 eV for Al on N (3−, spin 1/2), 8.27 eV for Be on N (2−, spin 1/2), 9.17 eV for N on Al (2−), 4.89 eV for interstitial N (−), 10.02 eV for N on Si (2−, spin 1/2), 10.10 eV for Al on N (2−), 5.79 eV for Si on N (−), 7.37 eV for Be on N (−), 8.42 eV for N on Be (−), 9.42 eV for N on Al (−, spin 1/2), 9.61 eV for Al on N (−, spin 1/2) and 10.77 eV for N on Si (−). Where a defect costs more at a greater charge, by these energies it never takes that charge with the Fermi level in the gap. Be on Al (−) has 4 N at 1.79 Å, where Al had 4 N at 1.87 Å.", "HSE06 often falls short in a gap this wide. DD-RSH-CAM, a hybrid whose exact exchange follows the crystal's screening in r²SCAN, puts the band edges 5.7 eV apart, by our DFT code and without spin–orbit coupling. With its edges in place of HSE06's, the same defects would give a p-type limit of 3.08 eV and an n-type limit of 0.58 eV. In our tests on four oxides and nitrides, published n-type limits lay within about 0.2 eV of DD-RSH-CAM's, and three p-type ones between the two hybrids'.", "N on Al (4+), N on Al (3+), Si on N (7+) and Si on N (6+) are left out, since each doesn't hold that charge here, and takes electrons from the valence band or from distant atoms. N on Be (4−), N on Al (6−), N on Al (5−), N on Si (7−), N on Si (6−), Si on N (3−) and Si on N (2−) are left out, since each doesn't hold that charge here, and gives electrons to the conduction band or to distant atoms. Whether a defect holds a charge was tested only in PBEsol or r²SCAN, so a state that is left out might be held with the Fermi level between r²SCAN's band edge and HSE06's. A hole or an electron in a wide orbital that is made of a band's own states is taken to move with that band's edge from r²SCAN to HSE06. The formation energies above include that change, which is 1.38 eV for N on Si (3+)."]}, "run_times": {"this_property": ["Our DFT code, r²SCAN single point (8 atoms, 128 k-points): 5 s on 4 vCPUs (Intel Xeon 6975P-C).", "Our DFT code, HSE06 single point with band energies (8 atoms, 75 k-points, bands at 1 k-point): 6 s on 16 vCPUs (Intel Xeon Platinum 8488C).", "Our DFT code, r²SCAN single point with band energies (8 atoms, 245 k-points, bands at 4 k-points): 7 s on 4 vCPUs (Intel Xeon Platinum 8259CL).", "Our DFT code, r²SCAN DFPT Γ-point phonons, permittivity and Born charges with their ground state (8 atoms, 128 k-points, further k-points of its own for the field's response): 20 s on 4 vCPUs (Intel Xeon Platinum 8124M).", "pydefect, finite-size charge corrections, 223 runs: 2 to 4 s each on 4 vCPUs (Intel Xeon), summing to 8.6 min.", "Our DFT code, r²SCAN DFPT permittivity and Born charges with their ground state (8 atoms, 128 k-points, further k-points of its own for the field's response): 7 s on 4 vCPUs (AMD EPYC 9R45).", "Our DFT code, RPA@r²SCAN dielectric matrix at one q-point with its ground state (8 atoms, 9 k-points, 675 empty bands, 150 eV screening cutoff): 12 s on 4 vCPUs (Intel Xeon).", "Our DFT code, DD-RSH-CAM single point (8 atoms, 75 k-points): 4 s on 16 vCPUs (Intel Xeon 6975P-C).", "Our DFT code, DD-RSH-CAM's screened stand-in single point with band energies (8 atoms, 75 k-points, bands at 1 k-point): 5 s on 16 vCPUs (AMD EPYC).", "Its runs, timed or not, include those on the perfect crystal, and any on an element, but not those behind its hull of competing phases."]}}